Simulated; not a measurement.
{"formula": "Ca3Sb4", "space_group": "Fdd2", "property": "relaxed structure and formation energy", "method": {"name": "r²SCAN+rVV10", "program": "dft"}, "notes": ["A learned potential took the relaxation's first steps, and DFT finished it. No distortion of lower symmetry was looked for, except any that an order of spins or orbitals brings, so the crystal may be unstable against one.", "The values with spin–orbit coupling rest on a further run, with no atom moved. All the others leave it out.", "The hull is built from a list of measured and predicted phases of these elements, in the same method. Most of those were relaxed by a learned potential and then loosely by DFT, which in a few left the potential's cell as it was.", "The states at the Fermi level are averaged over about 0.1 eV.", "A label such as Ca1 counts that element's sites, in the structure's order.", "The formation energy is relative to fcc Ca and rhombohedral Sb."], "values": {"formation_energy_eV_per_atom": -0.907, "energy_above_hull_meV_per_atom": 29, "cohesive_energy_eV_per_atom": 3.45, "band_gap_eV": 0.0, "states_at_fermi_level_per_eV_per_atom": 0.23, "unenhanced_sommerfeld_coefficient_mJ_per_K2_per_mol_of_atoms": 0.55, "density_g_per_cm3": 4.87, "volume_Å3_per_atom": 29.61, "magnetic_order": "none", "formation_energy_with_spin_orbit_eV_per_atom": -0.909, "band_gap_with_spin_orbit_eV": 0.0, "states_at_fermi_level_with_spin_orbit_per_eV_per_atom": 0.25, "dimensions_of_bonding": 3, "is_polar": true, "nearest_neighbours_Å": {"Sb–Sb": 2.92, "Ca–Sb": 3.18}, "neighbours": {"Ca1": "8 Sb at 3.18 to 3.39 Å and 2 Ca at 3.79 Å", "Ca2": "8 Sb (7 at 3.20 to 3.49 and 1 at 3.99 Å) and 4 Ca (1 at 3.79, 1 at 3.96 and 2 at 4.01 Å) [1 more Sb at 4.28 Å]", "Sb1": "1 Sb at 3.01 Å and 6 Ca at 3.18 to 3.33 Å", "Sb2": "2 Sb at 2.92 and 3.01 Å and 6 Ca (5 at 3.20 to 3.49 and 1 at 3.99 Å) [2 more Sb at 3.57 to 3.96 Å]"}, "lowest_mixture_of_other_formulas": [{"formula": "Ca2Sb3", "space_group": "Pnna", "share_of_atoms": 0.714, "formation_energy_eV_per_atom": -0.874, "structure_is_by_analogy": true}, {"formula": "CaSb", "space_group": "P-62m", "share_of_atoms": 0.286, "formation_energy_eV_per_atom": -1.09, "structure_is_by_analogy": true}], "energy_above_that_mixture_meV_per_atom": 29}, "structure": {"cell": {"a": 15.483, "b": 17.944, "c": 5.968}, "sites": [["Ca", "8a", 0, 0, 0], ["Ca", "16b", 0.0118, 0.1759, 0.3489], ["Sb", "16b", 0.08, 0.3451, 0.3481], ["Sb", "16b", 0.0878, 0.4703, 0.0126]], "relaxed_in": "r²SCAN+rVV10", "before_relaxation": {"source": "a calculated one, made by putting other elements into a structure from the Materials Project or the Crystallography Open Database and relaxing it with the learned potential PET-OMat", "space_group": "Fdd2", "cell": {"a": 15.448, "b": 18.225, "c": 6.004}, "sites": [["Ca", "8a", 0, 0, 0], ["Ca", "16b", 0.0123, 0.1733, 0.3637], ["Sb", "16b", 0.0785, 0.3427, 0.3639], ["Sb", "16b", 0.0917, 0.4717, 0.0167]]}}, "notes_on_the_results": {"notes": ["Another structure of this formula, one from Alexandria in space group Cmcm, lies 27 meV per atom above the crystal.", "No moments survive from a start with parallel spins.", "It has no gap, as the valence and conduction bands overlap, by at least 0.26 eV.", "With spin–orbit coupling it has no gap, as the valence and conduction bands overlap by at least 0.28 eV. Without it there is none, as they overlap by at least 0.26 eV. The two overlaps come from different k-points, so a change in them needn't all be the coupling's."], "on_the_method": {"known_error": "On compounds with a large volume per atom in our tests, it missed measured formation enthalpies by 0.06 eV per atom and volumes by 1.7% on average. Its competing phases and elements may have used any of our builds. Put on one zero, their energies agreed within 0.13 meV per atom in nine of ten, but about one magnetic run in fifty ended in another state."}}, "run_times": {"relaxation_and_ground_state": ["The learned potential PET-MAD, first guess at the structure, which DFT may not use (14 atoms): 12 s on 4 vCPUs (AMD EPYC).", "r²SCAN+rVV10 single point, 2 runs (14 atoms): 21 s (81 k-points, light settings) and 24 s (24 k-points, spin-polarised) on 4 vCPUs (AMD EPYC).", "r²SCAN+rVV10 single point, 2 runs (14 atoms): 11 s (81 k-points, spin-polarised, light settings) and 23 s (324 k-points) on 16 vCPUs (AMD EPYC).", "r²SCAN+rVV10 relaxation (14 atoms, 96 k-points, 6 steps): 24 s on 16 vCPUs (AMD EPYC).", "r²SCAN+rVV10 single point with band energies, 3 runs (14 atoms, 160 k-points): from 15 s (bands at 22 k-points) to 35 s (bands at 121 k-points) on 16 vCPUs (AMD EPYC), summing to 71 s.", "r²SCAN+rVV10 single point with density of states (14 atoms, 75 k-points, 600-point k-mesh for the density of states): 25 s on 16 vCPUs (AMD EPYC).", "r²SCAN+rVV10+SOC single point with density of states (14 atoms, 75 k-points, 600-point k-mesh for the density of states): 1.8 min on 16 vCPUs (AMD EPYC).", "r²SCAN+rVV10+SOC single point with band energies (14 atoms, 75 k-points, bands at 12 k-points): 37 s on 16 vCPUs (AMD EPYC).", "Together these used 84 vCPU-minutes."]}}